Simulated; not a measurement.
{"formula": "La3SbS6", "space_group": "Cmc2_1", "property": "piezoelectric response", "method": {"name": "r²SCAN+rVV10, from the Berry phases and stresses of strained cells, the Born charges and the vibrations at Γ, at 0 K, with the response to a field in r²SCAN", "program": "dft", "known_error": "In our tests of r²SCAN on three crystals like wurtzite, d₃₃ was 2 to 20% from the measured one, and a soft crystal's coefficients, or those whose electrons' and atoms' parts largely cancel, can be much further off."}, "notes": ["The values leave out spin–orbit coupling.", "The remaining notes are on the crystal's structure and ground state.", "The gap in r²SCAN+rVV10 is typically 20 to 30% too narrow, by our tests."], "values": {"largest_longitudinal_e_C_per_m2": null, "largest_longitudinal_d_pC_per_N": null, "largest_shear_d_pC_per_N": null, "size_of_hydrostatic_d_pC_per_N": null, "largest_longitudinal_g_mV_m_per_N": null, "largest_thickness_coupling_k2_percent": null, "largest_shear_thickness_coupling_k2_percent": null, "largest_clamped_film_e31f_C_per_m2": null, "largest_harvesting_figure_GPa": null, "e_C_per_m2": null, "d_pC_per_N": null}, "structure": {"cell": {"a": 11.065, "b": 13.846, "c": 7.078}, "sites": [["La", "4a", 0, 0.0998, 0], ["La", "8b", 0.186, 0.3979, 0.0814], ["Sb", "4a", 0, 0.326, 0.6091], ["S", "4a", 0, 0.2699, 0.2306], ["S", "4a", 0, 0.4849, 0.8358], ["S", "8b", 0.162, 0.2412, 0.7846], ["S", "8b", 0.1638, 0.024, 0.2892]], "relaxed_in": "r²SCAN+rVV10", "starting_structure": "a calculated one from the Alexandria database"}, "ground_state": {"method": "r²SCAN+rVV10", "program": "dft", "energy_above_hull_meV_per_atom": 49, "magnetic_order": "none"}, "notes_on_the_results": {"notes": ["No reliable coefficients were found. A vibration at Γ is imaginary, at 41i cm⁻¹, so in r²SCAN+rVV10 the crystal would distort, unless zero-point motion or heat holds it. The response to a strain is given only at a minimum. That vibration's kinetic energy is 61% Sb and 34% S. Moving the atoms along the vibration at 41i cm⁻¹ would lower the space group to P2_1."]}, "run_times": {"this_property": ["r²SCAN+rVV10 finite-difference Γ-point phonons with their ground state (20 atoms, 32 k-points): 7.8 min on 16 vCPUs (Intel Xeon).", "r²SCAN DFPT permittivity and Born charges with their ground state (20 atoms, 32 k-points, further k-points of its own for the field's response): 2.0 min on 4 vCPUs (Intel Xeon Platinum 8488C).", "Together these used 2.2 vCPU-hours."]}}